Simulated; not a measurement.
{"formula": "SrPtSb", "space_group": "P-6m2", "property": "orbital make-up of the electronic states", "method": {"name": "r²SCAN+rVV10, with Löwdin's projections of the states", "program": "our DFT code", "known_error": "In our tests on 61 crystals, our DFT code and VASP agreed within 0.05 eV on a centre and 1 point on a share nine times in ten, but another choice of orbitals often changes a share by 10 to 60% of itself, and typically moves a centre by 0.1 eV, or by 0.3 for an early metal's d and 0.7 for a metal's p."}, "notes": ["Our DFT code projects the states on free atoms' orbitals, made orthogonal by Löwdin's method, and our own script averages over energy, so counts and shares are approximate.", "A shell's centre is the mean energy of the middle 80% of its filled states, over all its element's atoms, and its marks are the means around their 10% and 90% points. Its count includes its share of the bonds, so a formally empty shell has one too.", "Energies are from the Fermi level, and states are counted down to −12 eV, or −17 for Sb 5s and Sb 5p. A shell may have gaps between its marks, so its centre is a mean and needn't be a level. Weight in a distant band can pull a mark far out, and the centre too.", "Densities of states are of both spins, and are converged to about 5%, except beside narrow peaks and in dips. Those at the Fermi level are averaged over about 0.1 eV, so beside a steep edge they take in its tail.", "The rest of the states lies in shells that aren't named, such as most elements' outer s, or in no orbital, as between the atoms. Most metals' empty p shells aren't projected on, so their neighbours' counts and shares take in part of that weight.", "The empty d shell of Sr is projected on for the shares, and not for the counts.", "The d shell of Sr is wide enough to take in part of the neighbours' states, so its weight at the Fermi level can be too high.", "These states are calculated without spin–orbit coupling, which would split Pt 5d and Sb 5p.", "The remaining notes are on the crystal's structure and ground state.", "A real form can lie above another if it is made at high pressure or temperature. DFT can also misrank two forms, as r²SCAN puts rutile above anatase, and hcp Co above bcc."], "values": {"filled_shells": {"Pt 5d": {"electrons_per_atom": 9.3, "centre_eV": -2.93, "lower_mark_eV": -4.5, "upper_mark_eV": -1.4}, "Sb 5s": {"electrons_per_atom": 1.7, "centre_eV": -9.62, "lower_mark_eV": -10.3, "upper_mark_eV": -4.7}, "Sb 5p": {"electrons_per_atom": 4.0, "centre_eV": -2.84, "lower_mark_eV": -5.2, "upper_mark_eV": -0.4}}, "states_at_the_fermi_level_per_eV_per_atom": 0.45, "mean_states_per_eV_per_atom_in_ranges_from_the_fermi_level": {"−1.5 to 0 eV": 0.65, "−0.3 to 0 eV": 0.51, "0 to 0.3 eV": 0.42, "0 to 1.5 eV": 0.31}, "shares_at_the_fermi_level_percent": {"Sb 5p": 45, "Pt 5d": 27, "Sr 4d": 20, "Sb 5s": 2, "the rest": 7}, "states_at_the_fermi_level_per_eV_per_atom_of_its_element": {"Sr 4d": 0.26, "Pt 5d": 0.36, "Sb 5s": 0.025, "Sb 5p": 0.6}}, "structure": {"cell": {"a": 4.514, "c": 4.512}, "sites": [["Sr", "1a", 0, 0, 0], ["Pt", "1d", "1/3", "2/3", 0.5], ["Sb", "1f", "2/3", "1/3", 0.5]], "relaxed_in": "r²SCAN+rVV10", "starting_structure": "a calculated one from the Materials Project"}, "ground_state": {"method": "r²SCAN+rVV10", "program": "our DFT code", "energy_above_hull_meV_per_atom": 6, "magnetic_order": "none"}, "notes_on_the_results": {"notes": ["Within 1.5 eV of the Fermi level the density of states, per eV and atom and averaged over about 0.1 eV, is highest (0.81) at −0.75 eV. Within 1.5 eV of the Fermi level it is lowest (0.22) at +0.65 eV.", "The remaining notes are on the crystal's structure and ground state.", "The crystal lies 6 meV per atom above another structure of this formula, one from Alexandria in space group I4_1md."]}, "run_times": {"this_property": ["Our DFT code, r²SCAN+rVV10 single point with density of states, 2 runs (3 atoms, 648 k-points, 4,335-point k-mesh for the density of states): 24 to 38 s each on 4 vCPUs (AMD EPYC).", "Of these, the runs added for the analysis of the shells used 2.5 vCPU-minutes.", "Of these, the runs added for the analysis of the Fermi level used 96 vCPU-seconds."]}}